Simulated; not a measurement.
{"material": "Ni₄B₃ on Ge(111)", "family": "metallic compounds on silicon and germanium", "design": {"semiconductor": "Ge", "face": "(111)", "contact": "Ni4B3"}, "name": "Ni₄B₃ on Ge(111)", "semiconductor": "Ge", "semiconductor_face": "(111)", "contact": "Ni4B3", "contact_structure": "relaxed from COD 1510942", "contact_space_group": "C2/c", "spin": "none, so any magnetic order is left out", "terminating_element": null, "segregated_element": null, "method": "Periodic cells of alternating semiconductor and contact, each with two interfaces and its own orientation of the contact, which takes the strain. The learned potential PET-MAD chose each cell's endings and arrangement. Our DFT code then relaxed all but the semiconductor's middle in r²SCAN (PAW, 480 eV). A barrier joins r²SCAN's Fermi level to the bulk's HSE06 band edges through the electrostatic potential in that middle, with spin–orbit coupling in the valence edge. It and the interface energy are means of the cell's two interfaces. The interface energy is against the bulk semiconductor and the strained contact, whose strain energy is the learned potential's, at the chemical potentials given, which are in the middle of any range that is left free, and against the pure element for any added atoms. That with no reservoir has each cell at the potentials that favour it least, of those that the two crystals allow. A relaxation has settled once its forces are under 0.12 eV/Å and the next step promises under 0.03 eV, or once they are under 0.35 eV/Å and two steps have gained under 0.03 eV.", "check_against_measurements": {"summary": "This method failed its comparison with measurements on such contacts. Against published barriers of 12 compound contacts on Si and Ge, half of them sputtered nitrides and most with one reading, it was 0.30 eV off (root mean square). The difference between two contacts was 0.36 eV off, which is worse than the 0.26 eV of predicting none, and had the right sign in only 7 of 18 pairs that differ by 0.2 eV or more. Three of the nitrides, including the worst miss, had an amorphous layer at the interface, which the calculation lacks, but it fails without them too. SiGe and interface energies are unchecked. So these values are this method's, and aren't known to be a real contact's.", "properties": {}}, "known_limit": "In the comparison with measurements, six of the seven contacts on Ge whose electron barriers were calculated under 0.35 eV measure 0.49 to 0.60 eV. So a low calculated electron barrier on Ge, or a high one for holes, is probably not a real contact's.", "notes": ["every interface is clean and at 0 K; the search lets the outer 3 to 4 Å of each crystal mix, which for a reactive metal can take up most or all of the contact, as that may be only 11 Å thick", "the search is short and can miss the lowest arrangement, and the barriers have no image lowering or band bending", "the k-mesh is shifted to leave out the zone's centre, so states at a band's very edge aren't sampled; a negative barrier means that the Fermi level lies in the band, and its size is rough", "VASP supplied the band edges' small steps from the k-mesh to the true extrema, and the spin–orbit shift"], "electron_barrier_eV": 0.58, "hole_barrier_eV": 0.07, "hse06_band_gap_eV": 0.65, "interface_energy_J_per_m2": 0.92, "interface_energy_with_no_reservoir_J_per_m2": 1.23, "values_are": "means over the cells", "cells_without_a_result": 0, "barrier_standard_error_eV": 0.1, "barrier_standard_error_is": "from the 0.14 eV by which such a contact's cells usually scatter", "chemical_potentials_against_the_elements_eV": {"Ge": 0.0, "Ni": -0.24, "B": -0.33}, "cells": [{"contact_face": "(001)", "contact_strains_percent": [4.4, -0.2], "area_angstrom2": 111.6, "formula": "B62Ge112Ni101", "electron_barrier_eV": 0.57, "hole_barrier_eV": 0.08, "interface_energy_J_per_m2": 0.9, "depth_of_the_deepest_atom_whose_bonding_differs_from_the_bulks_angstrom": 4.0, "k_mesh": [4, 2, 1], "largest_force_eV_per_angstrom": 0.044, "relaxation_settled": true, "thickest_mixed_layer_angstrom": 0.6, "contact_atoms": 163, "contact_atoms_over_3.6_angstrom_from_the_semiconductors": 94, "structure_from_the_learned_potential": {"lattice_angstrom": [[8.027, 0.0, 0.0], [0.0, 13.902, 0.0], [1.419, 4.836, 35.518]], "species": ["Ni", "Ni", "Ni", "Ni", "Ni", "Ni", "Ni", "B", "B", "B", "B", "B", "B", "B", "Ni", "Ni", "Ni", "Ni", "Ni", "Ni", "Ni", "Ni", "B", "B", "B", "B", "B", "Ni", "Ni", "B", "Ni", "Ni", "Ni", "Ni", "Ni", "Ni", "Ni", "Ni", "Ni", "Ni", "Ni", "Ge", "Ge", "Ge", "Ge", "Ge", "Ge", "Ge", "Ge", "Ni", "Ge", "Ge", "Ge", "Ge", "Ge", "Ge", "Ge", "Ge", "Ge", "Ge", "Ge", "Ge", "Ge", "Ge", "Ge", "Ge", "Ge", "Ge", "Ge", "Ge", "Ge", "Ge", "Ge", "Ge", "Ge", "Ge", "Ge", "Ge", "Ge", "Ge", "Ge", "Ge", "Ge", "Ge", "Ge", "Ge", "Ge", "Ge", "Ge", "Ge", "Ge", "Ge", "Ge", "Ge", "Ge", "Ge", "Ge", "Ge", "Ge", "Ge", "Ge", "Ge", "Ge", "Ge", "Ge", "Ge", "Ge", "Ge", "Ge", "Ge", "Ge", "Ge", "Ge", "Ge", "Ge", "Ge", "Ge", "Ge", "Ge", "Ge", "Ge", "Ge", "Ge", "Ge", "Ge", "Ge", "Ge", "Ge", "Ge", "Ge", "Ge", "Ge", "Ge", "Ge", "Ge", "Ge", "Ge", "Ge", "Ge", "Ge", "Ge", "Ge", "Ge", "Ge", "Ge", "Ge", "Ni", "Ge", "Ni", "Ge", "Ge", "Ge", "Ge", "Ge", "Ge", "Ge", "Ni", "Ni", "Ni", "Ni", "Ni", "Ni", "Ni", "Ni", "Ni", "Ni", "Ni", "Ni", "Ni", "B", "B", "B", "Ni", "B", "B", "B", "B", "Ni", "Ni", "Ni", "Ni", "Ni", "Ni", "Ni", "B", "B", "B", "B", "B", "B", "B", "Ni", "Ni", "Ni", "Ni", "Ni", "Ni", "Ni", "B", "B", "B", "B", "B", "B", "B", "Ni", "Ni", "Ni", "Ni", "Ni", "Ni", "Ni", "Ni", "Ni", "Ni", "Ni", "Ni", "Ni", "Ni", "B", "B", "B", "B", "B", "B", "B", "Ni", "Ni", "Ni", "Ni", "Ni", "Ni", "Ni", "B", "B", "B", "B", "B", "B", "B", "Ni", "Ni", "Ni", "Ni", "Ni", "Ni", "Ni", "B", "B", "B", "B", "B", "B", "B", "Ni", "Ni", "Ni", "Ni", "Ni", "Ni", "Ni", "Ni", "Ni", "Ni", "Ni", "Ni", "Ni", "Ni", "B", "B", "B", "B", "B", "B", "B"], "cartesian_positions_angstrom": [[5.739, 7.16, -14.29], [4.564, 11.116, -14.288], [3.438, 1.198, -14.267], [6.894, 3.167, -14.238], [1.146, 9.137, -14.25], [8.0, 13.092, -14.239], [2.303, 5.083, -14.197], [4.556, 9.028, -13.999], [3.38, 12.993, -13.984], [7.997, 11.018, -13.974], [1.173, 7.046, -13.954], [2.321, 3.028, -13.942], [5.713, 5.069, -13.938], [6.876, 1.059, -13.95], [6.586, 9.547, -13.74], [5.422, 13.467, -13.72], [7.784, 5.583, -13.688], [0.896, 1.49, -13.681], [4.338, 3.55, -13.661], [3.194, 7.486, -13.677], [1.982, 11.502, -13.676], [0.855, 3.651, -12.544], [3.846, 0.238, -12.522], [6.159, 6.281, -12.51], [4.993, 10.206, -12.513], [7.368, 2.246, -12.49], [1.598, 8.222, -12.452], [5.416, 1.647, -12.447], [7.682, 7.74, -12.467], [0.393, 12.177, -12.45], [6.462, 11.631, -12.42], [3.082, 9.608, -12.379], [4.304, 5.625, -12.336], [1.925, 13.559, -12.278], [5.2, 8.141, -12.161], [3.969, 12.041, -12.154], [6.444, 4.214, -12.11], [2.936, 2.074, -12.1], [0.542, 10.087, -12.105], [1.698, 6.187, -12.071], [7.396, 0.159, -12.08], [0.946, 1.562, -11.058], [3.362, 7.448, -11.034], [6.607, 9.631, -11.016], [7.721, 5.876, -10.985], [5.414, 13.446, -10.985], [4.709, 3.33, -10.986], [2.159, 11.338, -10.955], [2.398, 4.266, -10.91], [7.987, 12.237, -10.479], [0.114, 0.095, -8.865], [4.247, 13.842, -8.723], [6.119, 10.341, -8.651], [7.881, 6.831, -8.638], [5.836, 3.446, -8.668], [3.865, 7.015, -8.607], [2.063, 10.483, -8.596], [1.956, 3.538, -8.561], [2.159, 1.131, -7.874], [0.042, 11.623, -7.841], [1.857, 8.118, -7.813], [4.123, 11.561, -7.8], [6.129, 1.158, -7.792], [5.935, 8.061, -7.784], [7.9, 4.562, -7.77], [3.932, 4.698, -7.732], [6.02, 8.11, -5.325], [2.007, 8.11, -5.325], [8.027, 11.585, -5.325], [6.02, 1.158, -5.325], [4.013, 11.585, -5.325], [2.007, 1.158, -5.325], [8.027, 4.634, -5.325], [4.013, 4.634, -5.325], [0.0, 9.268, -4.506], [4.013, 9.268, -4.506], [2.007, 12.744, -4.506], [0.0, 2.317, -4.506], [6.02, 12.744, -4.506], [4.013, 2.317, -4.506], [2.007, 5.793, -4.506], [6.02, 5.793, -4.506], [8.027, 9.268, -2.048], [4.013, 9.268, -2.048], [2.007, 12.744, -2.048], [8.027, 2.317, -2.048], [6.02, 12.744, -2.048], [4.013, 2.317, -2.048], [2.007, 5.793, -2.048], [6.02, 5.793, -2.048], [2.007, 10.427, -1.229], [6.02, 10.427, -1.229], [4.013, 13.902, -1.229], [2.007, 3.476, -1.229], [0.0, 13.902, -1.229], [6.02, 3.476, -1.229], [4.013, 6.951, -1.229], [0.0, 6.951, -1.229], [2.007, 10.427, 1.229], [6.02, 10.427, 1.229], [4.013, 13.902, 1.229], [2.007, 3.476, 1.229], [8.027, 13.902, 1.229], [6.02, 3.476, 1.229], [4.013, 6.951, 1.229], [8.027, 6.951, 1.229], [4.013, 11.585, 2.048], [0.0, 11.585, 2.048], [6.02, 1.158, 2.048], [4.013, 4.634, 2.048], [2.007, 1.158, 2.048], [0.0, 4.634, 2.048], [6.02, 8.11, 2.048], [2.007, 8.11, 2.048], [4.013, 11.585, 4.506], [8.027, 11.585, 4.506], [6.02, 1.158, 4.506], [4.013, 4.634, 4.506], [2.007, 1.158, 4.506], [8.027, 4.634, 4.506], [6.02, 8.11, 4.506], [2.007, 8.11, 4.506], [6.02, 12.744, 5.325], [2.007, 12.744, 5.325], [0.0, 2.317, 5.325], [6.02, 5.793, 5.325], [4.013, 2.317, 5.325], [2.007, 5.793, 5.325], [0.0, 9.268, 5.325], [4.013, 9.268, 5.325], [6.027, 5.742, 7.752], [3.971, 9.264, 7.783], [2.143, 5.795, 7.785], [5.886, 12.766, 7.789], [4.013, 2.291, 7.801], [7.967, 9.394, 7.821], [1.924, 12.739, 7.859], [-0.003, 2.291, 7.821], [0.047, 6.971, 8.299], [6.043, 3.441, 8.671], [7.905, 13.85, 8.635], [2.022, 3.463, 8.629], [5.874, 10.491, 8.689], [4.159, 7.003, 8.732], [3.9, 13.889, 8.826], [2.005, 10.409, 8.814], [2.693, 12.056, 10.542], [0.099, 6.682, 10.677], [1.398, 2.727, 10.727], [4.776, 11.142, 10.923], [3.349, 1.346, 11.053], [6.783, 3.337, 11.088], [5.281, 7.271, 11.083], [7.94, 13.306, 11.076], [2.172, 5.148, 11.167], [1.119, 9.374, 11.141], [4.359, 13.364, 12.069], [6.578, 5.504, 12.16], [1.99, 7.457, 12.201], [0.852, 11.461, 12.18], [5.476, 9.374, 12.207], [7.743, 1.508, 12.2], [3.214, 3.444, 12.279], [1.853, 13.856, 12.343], [3.027, 9.891, 12.431], [5.262, 1.904, 12.424], [6.424, 11.873, 12.435], [4.075, 5.839, 12.528], [7.507, 7.929, 12.564], [2.808, 12.023, 12.561], [6.26, 0.088, 12.549], [5.105, 4.055, 12.616], [0.617, 3.928, 12.712], [7.41, 10.035, 12.597], [1.634, 2.077, 12.644], [3.908, 8.043, 12.646], [0.496, 6.035, 12.764], [4.392, 11.368, 13.772], [3.209, 1.402, 13.792], [0.959, 9.421, 13.81], [7.834, 13.359, 13.791], [6.599, 3.394, 13.844], [5.473, 7.367, 13.837], [2.078, 5.438, 13.876], [3.269, 13.205, 13.953], [4.374, 9.251, 14.026], [6.675, 1.286, 14.011], [7.834, 11.241, 14.018], [5.508, 5.268, 14.053], [2.094, 3.273, 14.093], [0.908, 7.285, 14.083], [5.27, 13.707, 14.338], [6.426, 9.738, 14.389], [1.863, 11.739, 14.384], [2.947, 7.765, 14.417], [4.12, 3.79, 14.438], [7.516, 5.731, 14.44], [0.677, 1.781, 14.423], [2.492, 4.409, 15.535], [3.645, 0.406, 15.466], [4.786, 10.377, 15.482], [7.078, 2.407, 15.505], [0.221, 12.354, 15.476], [1.333, 8.406, 15.511], [5.912, 6.4, 15.524], [3.96, 5.871, 15.872], [5.128, 1.865, 15.837], [6.282, 11.818, 15.822], [0.538, 3.86, 15.872], [1.694, 13.792, 15.866], [2.83, 9.84, 15.872], [7.408, 7.845, 15.861], [1.409, 6.316, 16.099], [2.585, 2.324, 16.052], [3.741, 12.248, 16.027], [6.007, 4.322, 16.085], [7.166, 0.339, 16.028], [0.282, 10.281, 16.043], [4.86, 8.304, 16.051], [2.906, 7.766, 16.423], [4.058, 3.782, 16.427], [5.218, 13.691, 16.366], [7.485, 5.774, 16.436], [0.629, 1.783, 16.418], [1.787, 11.709, 16.404], [6.355, 9.738, 16.406], [2.456, 4.385, 17.548], [3.613, 0.394, 17.5], [4.753, 10.341, 17.531], [7.045, 2.393, 17.522], [0.172, 12.329, 17.507], [1.303, 8.382, 17.539], [5.886, 6.394, 17.54], [4.506, 4.857, 17.861], [5.651, 0.875, 17.828], [6.804, 10.813, 17.847], [1.058, 2.873, 17.862], [2.215, 12.8, 17.852], [3.355, 8.84, 17.875], [7.943, 6.855, 17.865], [3.33, 6.726, 18.105], [4.475, 2.723, 18.085], [5.632, 12.663, 18.072], [7.921, 4.728, 18.102], [1.054, 0.751, 18.093], [2.208, 10.695, 18.12], [6.774, 8.711, 18.114], [1.427, 4.047, 19.263], [2.595, 13.979, 19.246], [3.746, 10.006, 19.29], [6.012, 2.057, 19.23], [7.171, 11.983, 19.226], [0.285, 8.024, 19.264], [4.865, 6.031, 19.248], [1.295, 6.186, 19.584], [2.438, 2.217, 19.565], [3.605, 12.15, 19.583], [5.866, 4.197, 19.544], [7.024, 0.225, 19.529], [0.151, 10.155, 19.592], [4.737, 8.166, 19.603], [3.41, 4.582, 19.826], [4.566, 0.607, 19.784], [5.708, 10.534, 19.828], [8.003, 2.593, 19.801], [1.145, 12.524, 19.785], [2.279, 8.552, 19.806], [6.868, 6.568, 19.805], [3.287, 6.714, 20.122], [4.421, 2.743, 20.114], [5.587, 12.678, 20.105], [7.876, 4.733, 20.12], [1.012, 0.757, 20.104], [2.188, 10.685, 20.146], [6.735, 8.704, 20.154]]}, "structure_relaxed_in_r2scan": {"lattice_angstrom": [[8.027, 0.0, 0.0], [0.0, 13.902, 0.0], [1.488, 4.802, 35.518]], "species": ["Ni", "Ni", "Ni", "Ni", "Ni", "Ni", "Ni", "B", "B", "B", "B", "B", "B", "B", "Ni", "Ni", "Ni", "Ni", "Ni", "Ni", "Ni", "Ni", "B", "B", "B", "B", "B", "Ni", "Ni", "B", "Ni", "Ni", "Ni", "Ni", "Ni", "Ni", "Ni", "Ni", "Ni", "Ni", "Ni", "Ge", "Ge", "Ge", "Ge", "Ge", "Ge", "Ge", "Ge", "Ni", "Ge", "Ge", "Ge", "Ge", "Ge", "Ge", "Ge", "Ge", "Ge", "Ge", "Ge", "Ge", "Ge", "Ge", "Ge", "Ge", "Ge", "Ge", "Ge", "Ge", "Ge", "Ge", "Ge", "Ge", "Ge", "Ge", "Ge", "Ge", "Ge", "Ge", "Ge", "Ge", "Ge", "Ge", "Ge", "Ge", "Ge", "Ge", "Ge", "Ge", "Ge", "Ge", "Ge", "Ge", "Ge", "Ge", "Ge", "Ge", "Ge", "Ge", "Ge", "Ge", "Ge", "Ge", "Ge", "Ge", "Ge", "Ge", "Ge", "Ge", "Ge", "Ge", "Ge", "Ge", "Ge", "Ge", "Ge", "Ge", "Ge", "Ge", "Ge", "Ge", "Ge", "Ge", "Ge", "Ge", "Ge", "Ge", "Ge", "Ge", "Ge", "Ge", "Ge", "Ge", "Ge", "Ge", "Ge", "Ge", "Ge", "Ge", "Ge", "Ge", "Ge", "Ge", "Ge", "Ge", "Ni", "Ge", "Ni", "Ge", "Ge", "Ge", "Ge", "Ge", "Ge", "Ge", "Ni", "Ni", "Ni", "Ni", "Ni", "Ni", "Ni", "Ni", "Ni", "Ni", "Ni", "Ni", "Ni", "B", "B", "B", "Ni", "B", "B", "B", "B", "Ni", "Ni", "Ni", "Ni", "Ni", "Ni", "Ni", "B", "B", "B", "B", "B", "B", "B", "Ni", "Ni", "Ni", "Ni", "Ni", "Ni", "Ni", "B", "B", "B", "B", "B", "B", "B", "Ni", "Ni", "Ni", "Ni", "Ni", "Ni", "Ni", "Ni", "Ni", "Ni", "Ni", "Ni", "Ni", "Ni", "B", "B", "B", "B", "B", "B", "B", "Ni", "Ni", "Ni", "Ni", "Ni", "Ni", "Ni", "B", "B", "B", "B", "B", "B", "B", "Ni", "Ni", "Ni", "Ni", "Ni", "Ni", "Ni", "B", "B", "B", "B", "B", "B", "B", "Ni", "Ni", "Ni", "Ni", "Ni", "Ni", "Ni", "Ni", "Ni", "Ni", "Ni", "Ni", "Ni", "Ni", "B", "B", "B", "B", "B", "B", "B"], "cartesian_positions_angstrom": [[5.719, 7.153, -14.298], [4.53, 11.107, -14.277], [3.405, 1.19, -14.258], [6.879, 3.153, -14.246], [1.119, 9.114, -14.254], [7.972, 13.072, -14.228], [2.279, 5.103, -14.206], [4.548, 9.032, -13.981], [3.381, 12.997, -13.959], [7.999, 11.013, -13.947], [1.178, 7.043, -13.936], [2.319, 3.041, -13.911], [5.722, 5.063, -13.926], [6.883, 1.051, -13.931], [6.58, 9.553, -13.727], [5.422, 13.477, -13.691], [7.784, 5.598, -13.679], [0.889, 1.476, -13.663], [4.331, 3.546, -13.647], [3.188, 7.494, -13.664], [1.985, 11.487, -13.652], [0.87, 3.662, -12.56], [3.85, 0.257, -12.501], [6.16, 6.279, -12.502], [4.984, 10.212, -12.496], [7.374, 2.26, -12.468], [1.602, 8.222, -12.423], [5.441, 1.67, -12.445], [7.686, 7.727, -12.445], [0.412, 12.178, -12.424], [6.469, 11.627, -12.426], [3.081, 9.614, -12.381], [4.319, 5.632, -12.378], [1.942, 13.57, -12.322], [5.191, 8.148, -12.169], [3.966, 12.055, -12.144], [6.45, 4.197, -12.128], [2.949, 2.088, -12.094], [0.524, 10.082, -12.117], [1.681, 6.186, -12.053], [7.412, 0.168, -12.065], [0.963, 1.582, -11.052], [3.356, 7.422, -11.025], [6.58, 9.647, -11.006], [7.696, 5.852, -10.97], [5.41, 13.473, -10.986], [4.701, 3.374, -10.969], [2.131, 11.327, -10.934], [2.397, 4.264, -10.889], [7.943, 12.257, -10.466], [0.092, 0.082, -8.848], [4.254, 13.83, -8.708], [6.13, 10.319, -8.629], [7.912, 6.814, -8.629], [5.822, 3.445, -8.644], [3.894, 6.997, -8.61], [2.079, 10.461, -8.587], [1.942, 3.531, -8.558], [2.151, 1.129, -7.898], [0.058, 11.602, -7.838], [1.889, 8.103, -7.819], [4.13, 11.546, -7.799], [6.122, 1.16, -7.786], [5.959, 8.045, -7.78], [7.895, 4.548, -7.763], [3.921, 4.689, -7.732], [6.02, 8.11, -5.325], [2.007, 8.11, -5.325], [8.027, 11.585, -5.325], [6.02, 1.158, -5.325], [4.013, 11.585, -5.325], [2.007, 1.158, -5.325], [8.027, 4.634, -5.325], [4.013, 4.634, -5.325], [0.0, 9.268, -4.506], [4.013, 9.268, -4.506], [2.007, 12.744, -4.506], [0.0, 2.317, -4.506], [6.02, 12.744, -4.506], [4.013, 2.317, -4.506], [2.007, 5.793, -4.506], [6.02, 5.793, -4.506], [8.027, 9.268, -2.048], [4.013, 9.268, -2.048], [2.007, 12.744, -2.048], [8.027, 2.317, -2.048], [6.02, 12.744, -2.048], [4.013, 2.317, -2.048], [2.007, 5.793, -2.048], [6.02, 5.793, -2.048], [2.007, 10.427, -1.229], [6.02, 10.427, -1.229], [4.013, 13.902, -1.229], [2.007, 3.476, -1.229], [0.0, 13.902, -1.229], [6.02, 3.476, -1.229], [4.013, 6.951, -1.229], [0.0, 6.951, -1.229], [2.007, 10.427, 1.229], [6.02, 10.427, 1.229], [4.013, 13.902, 1.229], [2.007, 3.476, 1.229], [8.027, 13.902, 1.229], [6.02, 3.476, 1.229], [4.013, 6.951, 1.229], [8.027, 6.951, 1.229], [4.013, 11.585, 2.048], [0.0, 11.585, 2.048], [6.02, 1.158, 2.048], [4.013, 4.634, 2.048], [2.007, 1.158, 2.048], [0.0, 4.634, 2.048], [6.02, 8.11, 2.048], [2.007, 8.11, 2.048], [4.013, 11.585, 4.506], [8.027, 11.585, 4.506], [6.02, 1.158, 4.506], [4.013, 4.634, 4.506], [2.007, 1.158, 4.506], [8.027, 4.634, 4.506], [6.02, 8.11, 4.506], [2.007, 8.11, 4.506], [6.02, 12.744, 5.325], [2.007, 12.744, 5.325], [0.0, 2.317, 5.325], [6.02, 5.793, 5.325], [4.013, 2.317, 5.325], [2.007, 5.793, 5.325], [0.0, 9.268, 5.325], [4.013, 9.268, 5.325], [6.049, 5.738, 7.746], [3.967, 9.263, 7.79], [2.152, 5.796, 7.784], [5.88, 12.787, 7.784], [4.024, 2.309, 7.807], [7.964, 9.4, 7.827], [1.906, 12.733, 7.863], [0.012, 2.288, 7.812], [0.061, 6.978, 8.289], [6.069, 3.446, 8.67], [7.9, 13.852, 8.629], [2.036, 3.479, 8.62], [5.861, 10.516, 8.67], [4.19, 6.996, 8.716], [3.883, 13.906, 8.785], [2.004, 10.397, 8.83], [2.724, 12.124, 10.531], [0.085, 6.617, 10.66], [1.404, 2.744, 10.722], [4.782, 11.146, 10.91], [3.343, 1.314, 11.051], [6.767, 3.343, 11.095], [5.283, 7.282, 11.089], [7.946, 13.315, 11.071], [2.163, 5.14, 11.151], [1.109, 9.366, 11.129], [4.383, 13.344, 12.1], [6.579, 5.494, 12.17], [1.988, 7.437, 12.202], [0.881, 11.452, 12.172], [5.472, 9.376, 12.22], [7.766, 1.507, 12.202], [3.224, 3.433, 12.272], [1.87, 13.83, 12.382], [3.018, 9.868, 12.456], [5.273, 1.883, 12.424], [6.454, 11.858, 12.421], [4.09, 5.814, 12.516], [7.522, 7.928, 12.506], [2.834, 12.006, 12.549], [6.285, 0.089, 12.538], [5.114, 4.04, 12.59], [0.644, 3.914, 12.713], [7.424, 10.038, 12.563], [1.657, 2.062, 12.626], [3.911, 8.044, 12.636], [0.492, 6.035, 12.757], [4.415, 11.342, 13.755], [3.233, 1.391, 13.78], [0.973, 9.411, 13.797], [7.855, 13.339, 13.779], [6.622, 3.375, 13.824], [5.484, 7.341, 13.817], [2.093, 5.425, 13.855], [3.291, 13.188, 13.952], [4.389, 9.231, 14.035], [6.699, 1.272, 14.004], [7.867, 11.23, 14.011], [5.521, 5.256, 14.052], [2.119, 3.26, 14.07], [0.924, 7.279, 14.068], [5.282, 13.715, 14.336], [6.441, 9.74, 14.376], [1.874, 11.741, 14.38], [2.953, 7.753, 14.413], [4.131, 3.798, 14.426], [7.521, 5.741, 14.438], [0.678, 1.792, 14.415], [2.481, 4.424, 15.528], [3.638, 0.422, 15.466], [4.782, 10.381, 15.48], [7.065, 2.429, 15.504], [0.214, 12.366, 15.468], [1.322, 8.414, 15.503], [5.9, 6.416, 15.522], [3.951, 5.857, 15.918], [5.113, 1.864, 15.875], [6.272, 11.808, 15.853], [0.523, 3.855, 15.907], [1.682, 13.788, 15.893], [2.824, 9.828, 15.898], [7.399, 7.839, 15.903], [1.402, 6.324, 16.054], [2.577, 2.339, 16.012], [3.744, 12.259, 15.993], [6.004, 4.329, 16.051], [7.166, 0.35, 15.994], [0.286, 10.29, 16.011], [4.864, 8.307, 16.024], [2.906, 7.752, 16.415], [4.053, 3.772, 16.419], [5.217, 13.686, 16.358], [7.482, 5.761, 16.433], [0.624, 1.775, 16.41], [1.785, 11.704, 16.394], [6.357, 9.724, 16.391], [2.425, 4.384, 17.54], [3.59, 0.402, 17.497], [4.727, 10.347, 17.52], [7.012, 2.39, 17.519], [0.138, 12.332, 17.493], [1.276, 8.378, 17.533], [5.859, 6.385, 17.536], [4.45, 4.888, 17.867], [5.599, 0.902, 17.835], [6.757, 10.839, 17.829], [1.004, 2.904, 17.861], [2.17, 12.831, 17.835], [3.307, 8.867, 17.86], [7.89, 6.884, 17.861], [3.306, 6.758, 18.123], [4.453, 2.763, 18.101], [5.609, 12.695, 18.082], [7.901, 4.763, 18.121], [1.032, 0.784, 18.102], [2.19, 10.726, 18.12], [6.751, 8.746, 18.125], [1.429, 4.052, 19.274], [2.596, 13.98, 19.247], [3.752, 10.01, 19.288], [6.01, 2.069, 19.242], [7.177, 11.986, 19.225], [0.289, 8.032, 19.264], [4.867, 6.039, 19.262], [1.313, 6.178, 19.629], [2.45, 2.21, 19.603], [3.629, 12.139, 19.609], [5.877, 4.195, 19.593], [7.031, 0.221, 19.558], [0.168, 10.149, 19.623], [4.755, 8.16, 19.647], [3.413, 4.589, 19.797], [4.568, 0.619, 19.762], [5.721, 10.539, 19.787], [8.003, 2.6, 19.77], [1.147, 12.535, 19.739], [2.286, 8.578, 19.774], [6.873, 6.582, 19.774], [3.301, 6.723, 20.143], [4.438, 2.743, 20.136], [5.61, 12.67, 20.12], [7.896, 4.727, 20.142], [1.034, 0.75, 20.117], [2.204, 10.697, 20.15], [6.76, 8.697, 20.168]]}}, {"contact_face": "(001)", "contact_strains_percent": [4.4, -0.2], "area_angstrom2": 111.6, "formula": "B83Ge111Ni128", "electron_barrier_eV": 0.59, "hole_barrier_eV": 0.06, "interface_energy_J_per_m2": 0.94, "depth_of_the_deepest_atom_whose_bonding_differs_from_the_bulks_angstrom": 4.0, "k_mesh": [4, 2, 1], "largest_force_eV_per_angstrom": 0.056, "relaxation_settled": true, "thickest_mixed_layer_angstrom": 0.6, "contact_atoms": 211, "contact_atoms_over_3.6_angstrom_from_the_semiconductors": 141, "structure_from_the_learned_potential": {"lattice_angstrom": [[8.027, 0.0, 0.0], [0.0, 13.902, 0.0], [-3.287, -1.59, 39.147]], "species": ["Ni", "Ni", "Ni", "Ni", "Ni", "Ni", "Ni", "B", "B", "B", "B", "B", "B", "B", "Ni", "Ni", "Ni", "Ni", "Ni", "Ni", "Ni", "B", "Ni", "B", "B", "B", "B", "B", "Ni", "Ni", "B", "Ni", "Ni", "Ni", "Ni", "Ni", "Ni", "Ni", "Ni", "Ni", "Ni", "Ni", "Ge", "Ge", "Ge", "Ge", "Ge", "Ge", "Ge", "Ni", "Ni", "Ge", "Ge", "Ge", "Ge", "Ge", "Ge", "Ge", "Ge", "Ge", "Ge", "Ge", "Ge", "Ge", "Ge", "Ge", "Ge", "Ge", "Ge", "Ge", "Ge", "Ge", "Ge", "Ge", "Ge", "Ge", "Ge", "Ge", "Ge", "Ge", "Ge", "Ge", "Ge", "Ge", "Ge", "Ge", "Ge", "Ge", "Ge", "Ge", "Ge", "Ge", "Ge", "Ge", "Ge", "Ge", "Ge", "Ge", "Ge", "Ge", "Ge", "Ge", "Ge", "Ge", "Ge", "Ge", "Ge", "Ge", "Ge", "Ge", "Ge", "Ge", "Ge", "Ge", "Ge", "Ge", "Ge", "Ge", "Ge", "Ge", "Ge", "Ge", "Ge", "Ge", "Ge", "Ge", "Ge", "Ge", "Ge", "Ge", "Ge", "Ge", "Ge", "Ge", "Ge", "Ge", "Ge", "Ge", "Ge", "Ge", "Ge", "Ge", "Ge", "Ge", "Ge", "Ge", "Ge", "Ge", "Ge", "Ge", "Ge", "Ge", "Ge", "Ge", "Ge", "Ni", "Ni", "Ni", "Ni", "Ni", "Ni", "Ni", "Ni", "Ni", "Ni", "Ni", "B", "Ni", "B", "B", "Ni", "B", "B", "Ni", "B", "Ni", "Ni", "Ni", "Ni", "Ni", "Ni", "Ni", "B", "B", "B", "B", "B", "B", "B", "Ni", "Ni", "Ni", "Ni", "Ni", "Ni", "Ni", "B", "B", "B", "B", "B", "B", "B", "Ni", "Ni", "Ni", "Ni", "Ni", "Ni", "Ni", "Ni", "Ni", "Ni", "Ni", "Ni", "Ni", "Ni", "B", "B", "B", "B", "B", "B", "B", "Ni", "Ni", "Ni", "Ni", "Ni", "Ni", "Ni", "B", "B", "B", "B", "B", "B", "B", "Ni", "Ni", "Ni", "Ni", "Ni", "Ni", "Ni", "B", "B", "B", "B", "B", "B", "B", "Ni", "Ni", "Ni", "Ni", "Ni", "Ni", "Ni", "Ni", "Ni", "Ni", "Ni", "Ni", "Ni", "Ni", "B", "B", "B", "B", "B", "B", "B", "Ni", "Ni", "Ni", "Ni", "Ni", "Ni", "Ni", "B", "B", "B", "B", "B", "B", "B", "Ni", "Ni", "Ni", "Ni", "Ni", "Ni", "Ni", "B", "B", "B", "B", "B", "B", "B", "Ni", "Ni", "Ni", "Ni", "Ni", "Ni", "Ni", "Ni", "Ni", "Ni", "Ni", "Ni", "Ni", "Ni", "B", "B", "B", "B", "B", "B", "B"], "cartesian_positions_angstrom": [[3.596, 12.513, -14.31], [1.328, 6.59, -14.294], [2.458, 2.609, -14.324], [0.179, 10.56, -14.268], [4.751, 8.577, -14.266], [7.075, 0.636, -14.267], [5.934, 4.616, -14.221], [3.582, 0.763, -14.033], [4.746, 10.636, -13.935], [1.309, 8.676, -13.968], [2.499, 4.712, -14.001], [5.922, 6.686, -13.949], [0.161, 12.632, -13.936], [7.045, 2.747, -13.945], [2.7, 10.177, -13.689], [7.309, 8.196, -13.695], [3.9, 6.214, -13.692], [0.46, 4.221, -13.714], [1.562, 14.127, -13.692], [6.185, 12.062, -13.651], [5.007, 2.349, -13.706], [3.156, 13.483, -12.593], [5.134, 14.048, -12.763], [2.063, 3.551, -12.583], [0.885, 7.489, -12.517], [4.303, 9.494, -12.462], [7.738, 11.438, -12.464], [6.566, 1.579, -12.513], [2.811, 8.093, -12.375], [7.399, 6.045, -12.439], [5.467, 5.54, -12.411], [0.472, 2.101, -12.428], [3.98, 4.147, -12.303], [1.616, 12.082, -12.236], [6.195, 10.035, -12.19], [4.099, 11.589, -12.148], [0.692, 9.571, -12.11], [1.891, 5.651, -12.156], [2.966, 1.744, -12.177], [5.357, 7.64, -12.124], [7.571, 13.569, -12.091], [6.499, 3.658, -12.0], [3.771, 6.328, -11.036], [2.578, 10.228, -11.014], [4.869, 2.238, -11.024], [7.334, 8.061, -11.0], [5.788, 12.478, -10.932], [0.586, 4.091, -11.024], [1.474, 14.218, -10.979], [3.87, 13.833, -10.743], [7.712, 11.345, -10.466], [5.871, 3.358, -8.793], [6.18, 10.493, -8.77], [1.791, 3.519, -8.731], [0.115, 13.883, -8.743], [4.024, 0.014, -8.493], [7.945, 7.036, -8.721], [4.015, 6.853, -8.604], [2.222, 10.365, -8.561], [4.178, 11.597, -7.756], [3.9, 4.535, -7.822], [0.184, 11.577, -7.833], [6.093, 1.107, -7.788], [7.848, 4.668, -7.834], [5.992, 8.169, -7.81], [1.998, 8.04, -7.81], [2.008, 1.227, -7.757], [6.02, 8.11, -5.325], [2.007, 8.11, -5.325], [8.027, 11.585, -5.325], [6.02, 1.158, -5.325], [4.013, 11.585, -5.325], [2.007, 1.158, -5.325], [8.027, 4.634, -5.325], [4.013, 4.634, -5.325], [0.0, 9.268, -4.506], [4.013, 9.268, -4.506], [2.007, 12.744, -4.506], [0.0, 2.317, -4.506], [6.02, 12.744, -4.506], [4.013, 2.317, -4.506], [2.007, 5.793, -4.506], [6.02, 5.793, -4.506], [8.027, 9.268, -2.048], [4.013, 9.268, -2.048], [2.007, 12.744, -2.048], [8.027, 2.317, -2.048], [6.02, 12.744, -2.048], [4.013, 2.317, -2.048], [2.007, 5.793, -2.048], [6.02, 5.793, -2.048], [2.007, 10.427, -1.229], [6.02, 10.427, -1.229], [4.013, 13.902, -1.229], [2.007, 3.476, -1.229], [0.0, 13.902, -1.229], [6.02, 3.476, -1.229], [4.013, 6.951, -1.229], [0.0, 6.951, -1.229], [2.007, 10.427, 1.229], [6.02, 10.427, 1.229], [4.013, 13.902, 1.229], [2.007, 3.476, 1.229], [8.027, 13.902, 1.229], [6.02, 3.476, 1.229], [4.013, 6.951, 1.229], [8.027, 6.951, 1.229], [4.013, 11.585, 2.048], [0.0, 11.585, 2.048], [6.02, 1.158, 2.048], [4.013, 4.634, 2.048], [2.007, 1.158, 2.048], [0.0, 4.634, 2.048], [6.02, 8.11, 2.048], [2.007, 8.11, 2.048], [4.013, 11.585, 4.506], [8.027, 11.585, 4.506], [6.02, 1.158, 4.506], [4.013, 4.634, 4.506], [2.007, 1.158, 4.506], [8.027, 4.634, 4.506], [6.02, 8.11, 4.506], [2.007, 8.11, 4.506], [6.02, 12.744, 5.325], [2.007, 12.744, 5.325], [0.0, 2.317, 5.325], [6.02, 5.793, 5.325], [4.013, 2.317, 5.325], [2.007, 5.793, 5.325], [0.0, 9.268, 5.325], [4.013, 9.268, 5.325], [1.899, 5.806, 7.723], [3.983, 2.219, 7.755], [4.018, 9.354, 7.808], [5.843, 5.794, 7.81], [2.117, 12.835, 7.816], [0.028, 9.186, 7.829], [7.948, 2.392, 7.82], [6.204, 12.714, 7.832], [2.01, 3.51, 8.51], [3.826, 7.039, 8.585], [1.992, 10.524, 8.613], [7.897, 6.797, 8.691], [5.848, 3.469, 8.695], [6.1, 10.345, 8.722], [4.219, 13.835, 8.733], [0.155, 0.134, 8.768], [2.452, 4.006, 10.894], [7.82, 5.564, 10.966], [5.386, 13.295, 11.02], [4.765, 3.121, 10.999], [6.639, 9.365, 11.026], [2.184, 11.074, 11.045], [3.39, 7.216, 11.037], [1.056, 1.112, 11.035], [7.458, 13.703, 12.054], [2.997, 1.795, 12.067], [1.769, 5.907, 12.082], [6.523, 3.928, 12.117], [0.591, 9.78, 12.142], [4.062, 11.76, 12.157], [5.263, 7.855, 12.153], [4.372, 5.36, 12.309], [1.986, 13.245, 12.348], [3.144, 9.329, 12.401], [6.577, 11.363, 12.446], [0.483, 11.862, 12.425], [5.505, 1.397, 12.441], [1.656, 7.941, 12.454], [7.454, 1.931, 12.449], [7.747, 7.44, 12.484], [5.061, 9.934, 12.52], [6.233, 5.994, 12.496], [0.919, 3.332, 12.501], [3.901, 13.868, 12.55], [4.393, 3.278, 13.645], [3.261, 7.199, 13.679], [0.96, 1.192, 13.676], [2.062, 11.191, 13.713], [7.855, 5.28, 13.681], [5.497, 13.191, 13.72], [6.649, 9.257, 13.74], [2.378, 2.734, 13.926], [6.952, 0.759, 13.94], [5.779, 4.781, 13.928], [0.037, 10.725, 13.976], [1.232, 6.754, 13.954], [4.625, 8.742, 13.997], [3.461, 12.7, 14.0], [2.358, 4.78, 14.187], [0.048, 12.794, 14.236], [6.964, 2.85, 14.224], [1.217, 8.833, 14.272], [3.494, 0.922, 14.265], [5.803, 6.866, 14.28], [4.628, 10.829, 14.297], [3.073, 11.519, 15.422], [6.532, 13.504, 15.399], [5.385, 3.564, 15.346], [4.234, 7.546, 15.405], [1.928, 1.583, 15.398], [0.831, 5.549, 15.368], [7.684, 9.528, 15.419], [3.212, 9.378, 15.735], [6.652, 11.366, 15.722], [5.511, 1.434, 15.715], [4.352, 5.395, 15.673], [2.057, 13.355, 15.705], [0.918, 3.416, 15.708], [7.813, 7.386, 15.727], [1.082, 10.987, 15.972], [4.515, 12.974, 15.974], [3.378, 3.032, 15.902], [2.246, 7.013, 15.929], [7.968, 1.056, 15.933], [6.82, 5.019, 15.909], [5.67, 8.996, 15.984], [1.229, 8.842, 16.282], [4.658, 10.831, 16.295], [3.514, 0.903, 16.275], [2.386, 4.868, 16.219], [0.076, 12.822, 16.26], [6.957, 2.892, 16.244], [5.81, 6.845, 16.28], [3.123, 11.514, 17.445], [6.572, 13.51, 17.419], [5.417, 3.578, 17.388], [4.271, 7.533, 17.431], [1.979, 1.593, 17.419], [0.85, 5.558, 17.393], [7.718, 9.527, 17.437], [4.301, 9.651, 17.685], [7.735, 11.644, 17.663], [6.58, 1.72, 17.651], [5.442, 5.676, 17.661], [3.147, 13.631, 17.669], [1.993, 3.702, 17.642], [0.86, 7.663, 17.669], [2.253, 9.18, 18.006], [5.694, 11.178, 17.999], [4.541, 1.246, 17.991], [3.398, 5.199, 17.97], [1.106, 13.154, 17.988], [7.98, 3.227, 17.978], [6.841, 7.196, 17.994], [2.703, 12.551, 19.126], [6.143, 0.631, 19.108], [4.997, 4.592, 19.103], [3.854, 8.566, 19.126], [1.556, 2.619, 19.112], [0.417, 6.572, 19.106], [7.295, 10.561, 19.118], [1.223, 11.094, 19.481], [4.656, 13.087, 19.482], [3.509, 3.154, 19.481], [2.371, 7.113, 19.47], [0.07, 1.168, 19.464], [6.95, 5.134, 19.467], [5.808, 9.108, 19.47], [3.771, 10.651, 19.673], [7.207, 12.641, 19.645], [6.056, 2.714, 19.628], [4.916, 6.676, 19.657], [2.616, 0.73, 19.651], [1.471, 4.698, 19.628], [0.331, 8.661, 19.66], [2.276, 9.204, 20.022], [5.718, 11.197, 20.014], [4.563, 1.275, 20.011], [3.418, 5.237, 20.003], [1.126, 13.181, 20.008], [8.006, 3.255, 20.001], [6.866, 7.219, 20.011], [2.732, 12.574, 21.141], [6.172, 0.654, 21.118], [5.026, 4.618, 21.127], [3.882, 8.586, 21.139], [1.589, 2.654, 21.134], [0.447, 6.605, 21.126], [7.325, 10.582, 21.126], [0.693, 12.096, 21.463], [4.13, 0.178, 21.462], [2.987, 4.151, 21.47], [1.833, 8.119, 21.466], [7.57, 2.173, 21.448], [6.42, 6.135, 21.453], [5.274, 10.102, 21.454], [1.859, 10.231, 21.719], [5.284, 12.21, 21.713], [4.14, 2.289, 21.716], [2.999, 6.256, 21.711], [0.711, 0.313, 21.696], [7.592, 4.28, 21.703], [6.438, 8.245, 21.709], [3.751, 12.902, 22.867], [7.195, 1.002, 22.828], [6.049, 4.965, 22.846], [4.895, 8.936, 22.861], [2.608, 2.977, 22.883], [1.458, 6.949, 22.862], [0.313, 10.919, 22.846], [3.883, 10.767, 23.227], [7.33, 12.76, 23.182], [6.195, 2.829, 23.175], [5.036, 6.795, 23.195], [2.748, 0.836, 23.192], [1.605, 4.813, 23.194], [0.451, 8.779, 23.204], [1.772, 12.373, 23.414], [5.204, 0.453, 23.379], [4.063, 4.426, 23.402], [2.914, 8.398, 23.407], [0.641, 2.452, 23.412], [7.502, 6.419, 23.39], [6.346, 10.387, 23.38], [1.891, 10.221, 23.752], [5.325, 12.21, 23.737], [4.178, 2.29, 23.744], [3.029, 6.267, 23.744], [0.753, 0.323, 23.716], [7.636, 4.288, 23.733], [6.469, 8.25, 23.738]]}, "structure_relaxed_in_r2scan": {"lattice_angstrom": [[8.027, 0.0, 0.0], [0.0, 13.902, 0.0], [-3.337, -1.563, 39.148]], "species": ["Ni", "Ni", "Ni", "Ni", "Ni", "Ni", "Ni", "B", "B", "B", "B", "B", "B", "B", "Ni", "Ni", "Ni", "Ni", "Ni", "Ni", "Ni", "B", "Ni", "B", "B", "B", "B", "B", "Ni", "Ni", "B", "Ni", "Ni", "Ni", "Ni", "Ni", "Ni", "Ni", "Ni", "Ni", "Ni", "Ni", "Ge", "Ge", "Ge", "Ge", "Ge", "Ge", "Ge", "Ni", "Ni", "Ge", "Ge", "Ge", "Ge", "Ge", "Ge", "Ge", "Ge", "Ge", "Ge", "Ge", "Ge", "Ge", "Ge", "Ge", "Ge", "Ge", "Ge", "Ge", "Ge", "Ge", "Ge", "Ge", "Ge", "Ge", "Ge", "Ge", "Ge", "Ge", "Ge", "Ge", "Ge", "Ge", "Ge", "Ge", "Ge", "Ge", "Ge", "Ge", "Ge", "Ge", "Ge", "Ge", "Ge", "Ge", "Ge", "Ge", "Ge", "Ge", "Ge", "Ge", "Ge", "Ge", "Ge", "Ge", "Ge", "Ge", "Ge", "Ge", "Ge", "Ge", "Ge", "Ge", "Ge", "Ge", "Ge", "Ge", "Ge", "Ge", "Ge", "Ge", "Ge", "Ge", "Ge", "Ge", "Ge", "Ge", "Ge", "Ge", "Ge", "Ge", "Ge", "Ge", "Ge", "Ge", "Ge", "Ge", "Ge", "Ge", "Ge", "Ge", "Ge", "Ge", "Ge", "Ge", "Ge", "Ge", "Ge", "Ge", "Ge", "Ge", "Ge", "Ge", "Ge", "Ni", "Ni", "Ni", "Ni", "Ni", "Ni", "Ni", "Ni", "Ni", "Ni", "Ni", "B", "Ni", "B", "B", "Ni", "B", "B", "Ni", "B", "Ni", "Ni", "Ni", "Ni", "Ni", "Ni", "Ni", "B", "B", "B", "B", "B", "B", "B", "Ni", "Ni", "Ni", "Ni", "Ni", "Ni", "Ni", "B", "B", "B", "B", "B", "B", "B", "Ni", "Ni", "Ni", "Ni", "Ni", "Ni", "Ni", "Ni", "Ni", "Ni", "Ni", "Ni", "Ni", "Ni", "B", "B", "B", "B", "B", "B", "B", "Ni", "Ni", "Ni", "Ni", "Ni", "Ni", "Ni", "B", "B", "B", "B", "B", "B", "B", "Ni", "Ni", "Ni", "Ni", "Ni", "Ni", "Ni", "B", "B", "B", "B", "B", "B", "B", "Ni", "Ni", "Ni", "Ni", "Ni", "Ni", "Ni", "Ni", "Ni", "Ni", "Ni", "Ni", "Ni", "Ni", "B", "B", "B", "B", "B", "B", "B", "Ni", "Ni", "Ni", "Ni", "Ni", "Ni", "Ni", "B", "B", "B", "B", "B", "B", "B", "Ni", "Ni", "Ni", "Ni", "Ni", "Ni", "Ni", "B", "B", "B", "B", "B", "B", "B", "Ni", "Ni", "Ni", "Ni", "Ni", "Ni", "Ni", "Ni", "Ni", "Ni", "Ni", "Ni", "Ni", "Ni", "B", "B", "B", "B", "B", "B", "B"], "cartesian_positions_angstrom": [[3.602, 12.524, -14.303], [1.344, 6.602, -14.282], [2.472, 2.61, -14.31], [0.17, 10.555, -14.268], [4.764, 8.592, -14.262], [7.081, 0.646, -14.26], [5.949, 4.638, -14.216], [3.558, 0.761, -13.991], [4.738, 10.633, -13.893], [1.305, 8.681, -13.959], [2.485, 4.723, -13.98], [5.914, 6.694, -13.937], [0.136, 12.63, -13.907], [7.032, 2.755, -13.929], [2.695, 10.167, -13.674], [7.31, 8.177, -13.675], [3.891, 6.216, -13.664], [0.451, 4.218, -13.688], [1.54, 14.124, -13.661], [6.156, 12.064, -13.623], [4.988, 2.372, -13.686], [3.13, 13.46, -12.548], [5.112, 14.061, -12.774], [2.059, 3.541, -12.575], [0.879, 7.491, -12.5], [4.284, 9.492, -12.426], [7.71, 11.416, -12.458], [6.556, 1.566, -12.507], [2.79, 8.083, -12.377], [7.383, 6.047, -12.422], [5.456, 5.537, -12.4], [0.45, 2.099, -12.422], [3.952, 4.151, -12.291], [1.576, 12.039, -12.312], [6.183, 10.016, -12.23], [4.079, 11.604, -12.139], [0.694, 9.563, -12.116], [1.88, 5.641, -12.144], [2.952, 1.737, -12.169], [5.352, 7.63, -12.13], [7.547, 13.557, -12.096], [6.486, 3.638, -12.004], [3.778, 6.328, -11.024], [2.587, 10.216, -11.006], [4.882, 2.221, -10.998], [7.334, 8.062, -10.984], [5.766, 12.497, -10.904], [0.586, 4.072, -11.008], [1.479, 14.148, -10.998], [3.902, 13.884, -10.734], [7.648, 11.312, -10.454], [5.901, 3.364, -8.771], [6.18, 10.49, -8.721], [1.788, 3.537, -8.722], [0.16, 13.885, -8.696], [4.062, 0.035, -8.482], [7.943, 7.054, -8.705], [4.019, 6.859, -8.601], [2.254, 10.359, -8.553], [4.185, 11.619, -7.751], [3.911, 4.546, -7.836], [0.209, 11.571, -7.841], [6.13, 1.118, -7.787], [7.855, 4.687, -7.829], [5.985, 8.169, -7.803], [2.004, 8.044, -7.81], [2.039, 1.246, -7.758], [6.02, 8.11, -5.325], [2.007, 8.11, -5.325], [8.027, 11.585, -5.325], [6.02, 1.158, -5.325], [4.013, 11.585, -5.325], [2.007, 1.158, -5.325], [8.027, 4.634, -5.325], [4.013, 4.634, -5.325], [0.0, 9.268, -4.506], [4.013, 9.268, -4.506], [2.007, 12.744, -4.506], [0.0, 2.317, -4.506], [6.02, 12.744, -4.506], [4.013, 2.317, -4.506], [2.007, 5.793, -4.506], [6.02, 5.793, -4.506], [8.027, 9.268, -2.048], [4.013, 9.268, -2.048], [2.007, 12.744, -2.048], [8.027, 2.317, -2.048], [6.02, 12.744, -2.048], [4.013, 2.317, -2.048], [2.007, 5.793, -2.048], [6.02, 5.793, -2.048], [2.007, 10.427, -1.229], [6.02, 10.427, -1.229], [4.013, 13.902, -1.229], [2.007, 3.476, -1.229], [0.0, 13.902, -1.229], [6.02, 3.476, -1.229], [4.013, 6.951, -1.229], [0.0, 6.951, -1.229], [2.007, 10.427, 1.229], [6.02, 10.427, 1.229], [4.013, 13.902, 1.229], [2.007, 3.476, 1.229], [8.027, 13.902, 1.229], [6.02, 3.476, 1.229], [4.013, 6.951, 1.229], [8.027, 6.951, 1.229], [4.013, 11.585, 2.048], [0.0, 11.585, 2.048], [6.02, 1.158, 2.048], [4.013, 4.634, 2.048], [2.007, 1.158, 2.048], [0.0, 4.634, 2.048], [6.02, 8.11, 2.048], [2.007, 8.11, 2.048], [4.013, 11.585, 4.506], [8.027, 11.585, 4.506], [6.02, 1.158, 4.506], [4.013, 4.634, 4.506], [2.007, 1.158, 4.506], [8.027, 4.634, 4.506], [6.02, 8.11, 4.506], [2.007, 8.11, 4.506], [6.02, 12.744, 5.325], [2.007, 12.744, 5.325], [0.0, 2.317, 5.325], [6.02, 5.793, 5.325], [4.013, 2.317, 5.325], [2.007, 5.793, 5.325], [0.0, 9.268, 5.325], [4.013, 9.268, 5.325], [1.934, 5.794, 7.718], [4.003, 2.217, 7.759], [4.028, 9.348, 7.81], [5.856, 5.795, 7.814], [2.125, 12.817, 7.829], [0.043, 9.184, 7.826], [7.948, 2.408, 7.817], [6.222, 12.704, 7.83], [2.022, 3.501, 8.494], [3.85, 7.038, 8.588], [2.003, 10.51, 8.615], [7.926, 6.788, 8.654], [5.856, 3.485, 8.682], [6.113, 10.336, 8.707], [4.241, 13.828, 8.713], [0.17, 0.153, 8.734], [2.444, 4.006, 10.856], [7.813, 5.578, 10.939], [5.408, 13.313, 11.007], [4.74, 3.169, 10.993], [6.654, 9.372, 11.009], [2.176, 11.065, 11.036], [3.398, 7.199, 11.028], [1.052, 1.102, 11.021], [7.463, 13.717, 12.088], [3.006, 1.792, 12.053], [1.77, 5.901, 12.066], [6.545, 3.908, 12.098], [0.6, 9.778, 12.157], [4.075, 11.777, 12.149], [5.276, 7.86, 12.156], [4.412, 5.366, 12.346], [2.017, 13.244, 12.356], [3.174, 9.33, 12.403], [6.593, 11.359, 12.425], [0.507, 11.856, 12.41], [5.522, 1.412, 12.438], [1.686, 7.932, 12.43], [7.464, 1.932, 12.433], [7.772, 7.425, 12.479], [5.074, 9.928, 12.503], [6.26, 5.981, 12.491], [0.943, 3.311, 12.486], [3.917, 13.875, 12.535], [4.396, 3.269, 13.63], [3.274, 7.199, 13.667], [0.965, 1.169, 13.666], [2.084, 11.179, 13.693], [7.881, 5.268, 13.662], [5.508, 13.198, 13.7], [6.66, 9.27, 13.721], [2.384, 2.731, 13.897], [6.962, 0.754, 13.942], [5.814, 4.762, 13.905], [0.057, 10.714, 13.965], [1.253, 6.739, 13.942], [4.642, 8.729, 13.986], [3.479, 12.693, 13.986], [2.358, 4.776, 14.181], [0.042, 12.76, 14.236], [6.964, 2.843, 14.214], [1.21, 8.798, 14.265], [3.479, 0.906, 14.252], [5.824, 6.861, 14.278], [4.628, 10.816, 14.281], [3.058, 11.524, 15.404], [6.516, 13.501, 15.388], [5.373, 3.574, 15.332], [4.228, 7.544, 15.388], [1.904, 1.597, 15.378], [0.815, 5.566, 15.355], [7.672, 9.53, 15.406], [3.19, 9.396, 15.738], [6.624, 11.377, 15.749], [5.489, 1.456, 15.719], [4.334, 5.41, 15.685], [2.039, 13.369, 15.724], [0.902, 3.44, 15.722], [7.794, 7.403, 15.759], [1.065, 10.992, 15.942], [4.502, 12.974, 15.94], [3.367, 3.031, 15.867], [2.242, 7.012, 15.911], [7.952, 1.053, 15.904], [6.809, 5.02, 15.881], [5.656, 8.998, 15.955], [1.207, 8.856, 16.27], [4.637, 10.847, 16.282], [3.496, 0.917, 16.26], [2.366, 4.881, 16.206], [0.053, 12.835, 16.252], [6.937, 2.907, 16.234], [5.796, 6.856, 16.271], [3.082, 11.534, 17.428], [6.527, 13.528, 17.407], [5.375, 3.595, 17.377], [4.23, 7.554, 17.414], [1.938, 1.612, 17.4], [0.809, 5.58, 17.383], [7.676, 9.55, 17.426], [4.234, 9.676, 17.665], [7.669, 11.671, 17.656], [6.52, 1.743, 17.637], [5.383, 5.698, 17.65], [3.083, 13.656, 17.656], [1.934, 3.724, 17.631], [0.796, 7.691, 17.666], [2.22, 9.168, 18.001], [5.652, 11.159, 18.005], [4.509, 1.229, 17.986], [3.364, 5.19, 17.966], [1.067, 13.144, 17.992], [7.948, 3.21, 17.978], [6.8, 7.181, 18.0], [2.701, 12.541, 19.124], [6.144, 0.622, 19.11], [4.998, 4.582, 19.1], [3.855, 8.558, 19.12], [1.558, 2.606, 19.111], [0.414, 6.562, 19.108], [7.293, 10.552, 19.122], [1.222, 11.108, 19.518], [4.658, 13.099, 19.51], [3.516, 3.163, 19.504], [2.374, 7.128, 19.503], [0.075, 1.179, 19.504], [6.956, 5.14, 19.502], [5.81, 9.118, 19.507], [3.759, 10.642, 19.643], [7.198, 12.629, 19.622], [6.052, 2.698, 19.599], [4.908, 6.666, 19.62], [2.609, 0.716, 19.617], [1.468, 4.681, 19.597], [0.324, 8.65, 19.627], [2.269, 9.218, 20.019], [5.714, 11.208, 20.016], [4.56, 1.286, 20.007], [3.418, 5.245, 19.998], [1.124, 13.194, 20.011], [8.007, 3.262, 20.0], [6.865, 7.226, 20.014], [2.755, 12.579, 21.141], [6.192, 0.659, 21.12], [5.054, 4.627, 21.12], [3.906, 8.587, 21.128], [1.617, 2.652, 21.132], [0.472, 6.604, 21.127], [7.345, 10.584, 21.131], [0.743, 12.068, 21.467], [4.177, 0.154, 21.467], [3.037, 4.122, 21.471], [1.881, 8.094, 21.464], [7.62, 2.144, 21.449], [6.474, 6.105, 21.457], [5.324, 10.073, 21.454], [1.89, 10.208, 21.736], [5.3, 12.182, 21.729], [4.167, 2.266, 21.729], [3.02, 6.224, 21.724], [0.732, 0.282, 21.721], [7.621, 4.248, 21.721], [6.46, 8.213, 21.725], [3.745, 12.906, 22.88], [7.187, 1.006, 22.84], [6.051, 4.962, 22.857], [4.885, 8.937, 22.865], [2.608, 2.976, 22.893], [1.458, 6.948, 22.872], [0.314, 10.914, 22.856], [3.86, 10.792, 23.283], [7.308, 12.781, 23.235], [6.179, 2.847, 23.219], [5.021, 6.812, 23.232], [2.728, 0.856, 23.242], [1.594, 4.825, 23.238], [0.431, 8.796, 23.235], [1.755, 12.37, 23.4], [5.196, 0.447, 23.36], [4.065, 4.418, 23.376], [2.907, 8.391, 23.371], [0.629, 2.443, 23.388], [7.499, 6.41, 23.371], [6.334, 10.372, 23.362], [1.867, 10.221, 23.778], [5.311, 12.223, 23.754], [4.166, 2.3, 23.762], [3.017, 6.277, 23.76], [0.741, 0.329, 23.742], [7.626, 4.297, 23.755], [6.452, 8.262, 23.754]]}}], "notes_on_the_results": {"notes": ["the search could add or remove atoms at the chemical potentials given, as if from a reservoir, and the interface energy includes what that gained; had the two crystals been their only source, with pure elements left over, the same cells would give 1.23 J/m², or less if those elements reacted in turn"]}, "run_times": ["structure search with the learned potential PET-MAD, 2 runs (275 to 322 atoms): 2,899 to 2,918 s each on 16 vCPUs (AMD EPYC).", "r²SCAN relaxation in our DFT code, 2 runs (275 to 322 atoms): 322 to 828 s each on 60 vCPUs (Intel Xeon).", "r²SCAN single point in our DFT code (275 atoms): 745 s on 60 vCPUs (AMD EPYC).", "r²SCAN single point in our DFT code (322 atoms): 389 s on 60 vCPUs (AMD EPYC)."]}